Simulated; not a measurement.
{"formula": "Ba3SrCo4O12", "space_group": "Pmm2", "property": "magnetic ground state among collinear orders", "method": {"name": "r²SCAN+U (U = 2.3 eV on Co)", "program": "dft", "known_error": "On oxides and halides with a U in our tests, it told rightly whether a magnet has a net moment or is an antiferromagnet in 158 of 184, missed measured ordered moments by 0.3 μB on average, and gave an order to 10 of 11 that really have none. Its competing phases and elements may have used one too. Put on one zero, their energies agreed within 0.13 meV per atom in nine of ten, but about one magnetic run in fifty ended in another state."}, "notes": ["The moments are spins alone, and a site's is that within a sphere whose radius is about 0.4 of its atom's shortest bond.", "A label such as Co1 counts that element's sites, in the structure's order.", "In our tests on oxides, the gap in r²SCAN with a U missed measured ones by 0.5 eV on average, and was about as often too wide as too narrow."], "caution": "Some of these results are doubtful; see the notes after them.", "values": {"magnetic_order": "antiferromagnetic", "kind_of_order_is_decided_in_this_method": false, "net_moment_μB_per_formula_unit": 0.0, "site_moments_μB": {"Co1": [0.97, -0.97], "Co2": [0.97, -0.97], "O1": [0.03, -0.03], "O2": [0.04, -0.04], "O3": [0.04, -0.04], "O4": [0.03, -0.03]}, "list_of_orders": [{"order": "the ground state's order (spins opposed in none of the Co1–Co1 pairs at 2.37 Å, none of the Co2–Co2 pairs at 2.37 Å, half of the Co1–Co2 pairs at 5.54 Å and half at 5.67 Å)", "energy_meV_per_magnetic_atom": -0.4}, {"order": "spins opposed in none of the Co1–Co1 pairs at 2.37 Å, none of the Co2–Co2 pairs at 2.37 Å, none of the Co1–Co2 pairs at 5.54 Å and all at 5.67 Å", "energy_meV_per_magnetic_atom": -0.1}, {"order": "spins opposed in none of the Co1–Co1 pairs at 2.37 Å, none of the Co2–Co2 pairs at 2.37 Å, all of the Co1–Co2 pairs at 5.54 Å and all at 5.67 Å", "energy_meV_per_magnetic_atom": 0.0}, {"order": "parallel spins", "energy_meV_per_magnetic_atom": 0}, {"order": "spins opposed in all of the Co1–Co1 pairs at 2.37 Å, none of the Co2–Co2 pairs at 2.37 Å, half of the Co1–Co2 pairs at 5.54 Å and half at 5.67 Å", "energy_meV_per_magnetic_atom": 17.7}]}, "structure": {"cell": {"a": 4.749, "b": 5.611, "c": 9.705}, "sites": [["Ba", "1a", 0, 0, 0], ["Ba", "1b", 0, 0.5, 0.4976], ["Ba", "1c", 0.5, 0, 0.6665], ["Sr", "1d", 0.5, 0.5, 0.1645], ["Co", "2e", 0.2498, 0, 0.329], ["Co", "2f", 0.2498, 0.5, 0.8365], ["O", "1a", 0, 0, 0.4804], ["O", "1b", 0, 0.5, 0.9872], ["O", "1c", 0.5, 0, 0.1788], ["O", "1d", 0.5, 0.5, 0.6859], ["O", "2g", 0, 0.2236, 0.2552], ["O", "2g", 0, 0.2785, 0.7605], ["O", "2h", 0.5, 0.2249, 0.4013], ["O", "2h", 0.5, 0.28, 0.9133]], "relaxed_in": "r²SCAN+U (U = 2.3 eV on Co)", "starting_structure": "a calculated one from the Materials Project"}, "ground_state": {"method": "r²SCAN+U", "program": "dft", "energy_above_hull_meV_per_atom": 11}, "notes_on_the_results": {"notes": ["By their coarse meshes of k-points, the list's energies can be several meV off.", "The magnetic order is undecided, since the lowest states are too close to rank with confidence. One of them has a net moment of 4.0 μB per formula unit, and the values are for another. Spins are parallel out to 4.75 Å, and opposed in half of the Co1–Co2 pairs at 5.54 Å and in all of the Co1–Co1 pairs at 5.61 Å. The spins form (010) layers 2.8 Å apart, two up and two down.", "This is the lowest state found from 34 collinear starts. The list's distances and energies, per Co, are from rougher runs with fewer k-points, on the structure relaxed from parallel spins. With the full k-points, and relaxed only where that promised a gain, this state lies 0.4 meV per Co below parallel spins. Relaxing this order promised next to no gain, so its structure is the one to which the parallel start relaxed. The gap depends on the order: in r²SCAN+U and on the same k-points, another state, with a net moment of 4.0 μB per formula unit, has a gap that is 0.10 eV narrower. The list leaves out further states, from 0.0 up.", "The electrons with a U may settle in several states, and this is the lowest that a search found in this cell. A run that starts from free atoms' orbitals, with high parallel spins, ends instead in another insulating state. That lies 4 meV per atom above the lowest state that a search of the orbitals finds, with both on a starting guess that a learned potential had relaxed and DFT hadn't."]}}